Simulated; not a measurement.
{"formula": "TlTmS2", "space_group": "R-3m", "property": "orbital make-up of the electronic states", "method": {"name": "r²SCAN+rVV10, with Löwdin's projections of the states", "program": "our DFT code", "known_error": "In our tests on 61 crystals, our DFT code and VASP agreed within 0.05 eV on a centre and 1 point on a share nine times in ten, but another choice of orbitals often changes a share by 10 to 60% of itself, and typically moves a centre by 0.1 eV, or by 0.3 for an early metal's d and 0.7 for a metal's p."}, "notes": ["Our DFT code projects the states on free atoms' orbitals, made orthogonal by Löwdin's method, and our own script averages over energy, so counts and shares are approximate.", "A shell's centre is the mean energy of the middle 80% of its filled states, over all its element's atoms, and its marks are the means around their 10% and 90% points. Its count includes its share of the bonds, so a formally empty shell has one too.", "Energies are from the valence-band top, and states are counted down to −17 eV. A shell may have gaps between its marks, so its centre is a mean and needn't be a level. Weight in a distant band can pull a mark far out, and the centre too.", "The shares of the highest filled and the lowest empty state are means over any states that are degenerate with them. Those within 0.3 eV can differ, since a flatter band nearby can outweigh that state.", "The rest of the states lies in shells that aren't named, such as most elements' outer s, or in no orbital, as between the atoms. Most metals' empty p shells aren't projected on, so their neighbours' counts and shares take in part of that weight.", "The d shell of Tm is wide enough to take in part of the neighbours' states, so its weight in the filled states can be too high.", "These states are calculated without spin–orbit coupling, which would split Tl 6p.", "The remaining notes are on the crystal's structure and ground state.", "Tm is calculated as trivalent, with its 4f electrons held in the core, so their moment and levels are left out. Its PAW file is pslibrary's, regenerated with an added f projector that was set by agreement with VASP.", "The gap in r²SCAN+rVV10 is typically 20 to 30% too narrow, by our tests.", "With spin–orbit coupling a gap in r²SCAN+rVV10 is usually too narrow, so it needn't be nearer the real one than the gap without.", "The ground state's values with spin–orbit coupling are our DFT code's without it, plus the changes that VASP finds in r²SCAN, since our DFT code can't add it with our PAW files that hold 4f electrons in the core."], "caution": "The crystal's structure or ground state is in some doubt; see the notes after the results.", "values": {"filled_shells": {"Tl 6s": {"electrons_per_atom": 1.9, "centre_eV": -4.67, "lower_mark_eV": -6.4, "upper_mark_eV": -1.4}, "Tl 6p": {"electrons_per_atom": 0.9, "centre_eV": null, "lower_mark_eV": null, "upper_mark_eV": -2.3}, "Tm 5d": {"electrons_per_atom": 1.8, "centre_eV": null, "lower_mark_eV": null, "upper_mark_eV": -1.8}, "S 3p": {"electrons_per_atom": 4.7, "centre_eV": -2.7, "lower_mark_eV": -4.5, "upper_mark_eV": -1.5}}, "shares_within_0.3_eV_of_the_valence_band_top_percent": {"S 3p": 77, "Tl 6s": 19, "Tm 5d": 1, "Tl 6p": 1, "the rest": 2}, "shares_within_0.3_eV_of_the_conduction_band_bottom_percent": {"Tl 6p": 65, "S 3p": 14, "Tm 5d": 5, "Tl 6s": 1, "the rest": 14}, "shares_of_the_highest_filled_state_percent": {"S 3p": 79, "Tl 6s": 20, "the rest": 2}, "shares_of_the_lowest_empty_state_percent": {"Tl 6p": 68, "S 3p": 18, "the rest": 14}}, "structure": {"cell": {"a": 3.925, "c": 22.396}, "sites": [["Tl", "3a", 0, 0, 0], ["Tm", "3b", 0, 0, 0.5], ["S", "6c", 0, 0, 0.2323]], "relaxed_in": "r²SCAN+rVV10", "starting_structure": "a calculated one from the Materials Project"}, "ground_state": {"method": "r²SCAN+rVV10", "program": "our DFT code", "energy_above_hull_meV_per_atom": 0, "magnetic_order_without_4f_moments": "none"}, "notes_on_the_results": {"notes": ["Part of Tl 6p lies far down, among the s bands, which pull its lower mark down to −12.6 eV, and can pull its centre too, which comes out at −5.29 eV, so neither is given as a value.", "Part of Tm 5d lies far down, among the s bands, which pull its lower mark down to −12.6 eV, and can pull its centre too, which comes out at −4.25 eV, so neither is given as a value.", "The remaining notes are on the crystal's structure and ground state.", "The ground state's band edges weren't searched for again with spin–orbit coupling, so its gap with that may be too wide."]}, "run_times": {"this_property": ["Our DFT code, r²SCAN+rVV10 single point with density of states (4 atoms, 8×8×8 k-mesh, 17×17×17 k-mesh for the density of states): 7 s on 16 vCPUs (AMD EPYC)."]}}